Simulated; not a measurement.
{"formula": "Cu2V2O7", "space_group": "Fdd2", "property": "spontaneous polarisation and its reversal", "method": {"name": "r²SCAN, with a search for a non-polar structure from which the Berry phase could be followed, at 0 K", "program": "The DFT code, with our own scripts for that search", "known_error": "The error of these figures isn't known, since our tests against measurement counted no such run."}, "notes": ["Of six far references that were found, DFT was given only the two that a learned potential, PET-OMat, chose after relaxing each itself. No value here is the potential's.", "The search can miss a real ferroelectric, as in our tests it did NaNO₂, which reverses by turning its groups.", "The remaining notes are on the crystal's structure and ground state.", "A real form can lie above another if it is made at high pressure or temperature. DFT can also misrank two forms, as r²SCAN puts rutile above anatase, and hcp Co above bcc.", "r²SCAN can choose the wrong magnetic order, or give one to a crystal that really has none."], "caution": "Some of these results are doubtful; see the notes after them.", "structure": {"cell": {"a": 8.594, "b": 20.524, "c": 6.371}, "sites": [["Cu", "16b", 0.1184, 0.0851, 0], ["V", "16b", 0.0958, 0.3002, 0.7309], ["O", "8a", 0, 0, 0.3985], ["O", "16b", 0.0562, 0.248, 0.2713], ["O", "16b", 0.0586, 0.3563, 0.5279], ["O", "16b", 0.0987, 0.0883, 0.7036]], "relaxed_in": "r²SCAN", "starting_structure": "a measured one from the Crystallography Open Database"}, "values": {"spontaneous_polarisation_μC_per_cm2": null, "switching_barrier_upper_bound_meV_per_atom": null, "polar_well_depth_upper_bound_meV_per_atom": null, "ideal_switching_field_upper_bound_MV_per_cm": null}, "ground_state": {"method": "r²SCAN", "program": "dft", "energy_above_hull_meV_per_atom": 8, "magnetic_order": "antiferromagnetic"}, "notes_on_the_results": {"notes": ["This run failed a check, so its figures are only in these notes, as calculated, and aren't given as values. The non-polar structure that was found is so distant that, without a firm path to it, it says little of the polar well.", "No polarisation or barrier is given. The reference is a non-polar structure halfway to the reversed crystal, but it came out with no gap, or one under 0.15 eV, which in a magnet may be a failing of the calculation. Each atom is taken straight to a nearby place of its kind in the reversed copy, so routes on which a group turns far, and most on which layers slide, aren't tried.", "Relaxed with its symmetry held, the reference has space group P-1, and came out 185 meV per atom above the crystal.", "With its own axes and origin, it has a = 5.061 Å, b = 5.099 Å, c = 9.37 Å, alpha = 94.49°, beta = 91.73° and gamma = 106.78°, with Cu at 1a (0, 0, 0), Cu at 1h (0.5, 0.5, 0.5), Cu at 2i (0.0099, 0.5925, 0.7536), V at 1b (0, 0, 0.5), V at 1e (0.5, 0.5, 0), V at 2i (0.458, 0.0208, 0.2671), O at 2i (0.1292, 0.3268, 0.4218), O at 2i (0.1491, 0.8399, 0.3276), O at 2i (0.2017, 0.534, 0.9167), O at 2i (0.2546, 0.2452, 0.1308), O at 2i (0.3274, 0.0865, 0.6008), O at 2i (0.3676, 0.6412, 0.6699) and O at 2i (0.4512, 0.151, 0.8792).", "Another reference, in space group C2/c, lies 359 meV per atom above the crystal. It gives no polarisation, since it came out with no gap, or one under 0.15 eV, which in a magnet may be a failing of the calculation.", "The calculations for the lowest reference didn't settle, so no depth is given for the polar well.", "The search found only far references, which take a large shear, or a shift of over 1.2 Å for some atom or 0.56 Å as a root mean square. A real crystal may well not switch by so long a route.", "The remaining notes are on the crystal's structure and ground state.", "The crystal lies 8 meV per atom above another structure of this formula, a measured one (COD 9009357) in space group C2/c.", "Without a U, the gap in r²SCAN of a compound with moments on an open d shell can be several times too narrow."]}, "run_times": {"this_property": ["The learned potential PET-OMat, screening of polarisation-switching paths (22 atoms, 6 paths): 54 s on 4 vCPUs (AMD EPYC).", "r²SCAN relaxation, 5 runs (22 atoms, spin-polarised): from 38 s (180 k-points, 6 steps) to 82 s (36 k-points, 32 steps) on 16 vCPUs, summing to 4.8 min.", "r²SCAN single point (22 atoms, 400 k-points, spin-polarised): 83 s on 16 vCPUs (AMD EPYC).", "r²SCAN single point with band energies, 6 runs (22 atoms, 400 k-points, spin-polarised): from 55 s (bands at 30 k-points) to 96 s (bands at 267 k-points) on 16 vCPUs (AMD EPYC), summing to 7.1 min.", "Together these used 3.6 vCPU-hours."]}}